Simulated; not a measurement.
{"formula": "Nd(SO4)(OH)", "space_group": "P2_1/c", "property": "point defect", "of": {"defect": "Cl on O's site", "site": ["O", "4e", 0.2363, 0.5852, 0.0413]}, "method": {"name": "DD-RSH-CAM supercell at one k-point, with the atoms held where r²SCAN left them after a search in PBEsol, and corrected for its size", "program": "VASP 6.6.1, with our DFT code for the band gap and the permittivities, and pydefect 0.10.1 for the correction", "known_error": "Seventeen donors' levels were 0.19 eV from measured ones on average, but the six deeper than 0.1 eV were 0.4 off and the worst 1.7."}, "notes": ["VASP then ran DD-RSH-CAM on five of the defect's structures and on the perfect cell, with the atoms held. Those are the states that were stable in r²SCAN or might become so, and the hybrid hasn't tested any other charge. The valence-band top is the perfect cell's highest level, moved by r²SCAN's step from its k-point to the true top, and the gap of 9.6 eV is DD-RSH-CAM's by our DFT code. The 4f electrons of Nd are held in the core, so any band edge, level or trapping that they would bring is left out. DD-RSH-CAM's share of exact exchange falls from 100% at short range to 33% at long range, which is the inverse of the crystal's electronic permittivity, and is half way between at 0.3 Å.", "A charge more negative than −1 would be unusual for this defect, and isn't counted. Its last electrons may be trapped on the host's atoms beside it.", "Only the nearest neighbours are listed, so longer bonds may be left out.", "In our tests on nine oxides of Zn, Cd or main-group metals, DD-RSH-CAM's gap was always wider than the measured one, by 0.7 eV on average. So this gap may be too wide, and levels may lie nearer one edge or both than is given.", "The remaining notes are on the crystal's structure and ground state.", "Nd is calculated as trivalent, with its 4f electrons held in the core, so their moment and levels are left out. Its PAW file is pslibrary's, regenerated with an added f projector that was set by agreement with VASP.", "The gap in r²SCAN is usually too narrow, but the 4f levels that are left out, above all Pr's and Tb's, can really lie inside a wide gap, and make the real one narrower still."], "caution": "Some of these results are doubtful; see the notes after them.", "values": {"host_band_gap_eV": 9.6, "stable_charges": [1, -1], "further_charges_may_be_stable": true, "transition_levels": [{"charges": "+1/-1", "above_valence_band_eV": 6.02, "below_conduction_band_eV": 3.59}]}, "structure": {"cell": {"a": 4.491, "b": 12.491, "c": 7.043, "beta": 111.34}, "sites": [["Nd", "4e", 0.1642, 0.0644, 0.3019], ["H", "4e", 0.2101, 0.6543, 0.9742], ["S", "4e", 0.4052, 0.1455, 0.8869], ["O", "4e", 0.198, 0.0687, 0.9488], ["O", "4e", 0.2278, 0.2455, 0.8185], ["O", "4e", 0.2363, 0.5852, 0.0413], ["O", "4e", 0.3014, 0.6654, 0.4386], ["O", "4e", 0.4717, 0.0963, 0.7157]], "relaxed_in": "r²SCAN", "starting_structure": "a measured one from the Crystallography Open Database"}, "ground_state": {"method": "r²SCAN", "program": "our DFT code", "energy_above_hull_meV_per_atom": 0, "magnetic_order_without_4f_moments": "none"}, "notes_on_the_results": {"notes": ["Charges from +1 to −3 were calculated, in a supercell of 128 atoms whose images lie 9.6 Å apart. There, at one mean-value k-point, away from Γ, VASP relaxed 22 defect structures with PBEsol, and then, with r²SCAN, the best at each charge that the defect held. A relaxation stops, often at its first step in the second functional, once it is predicted to gain under 4 meV more in the first or 8 meV in the second, and that gain is counted. One that runs out of steps may have up to 50 meV left. The size correction (after Kumagai and Oba) uses a static permittivity of 7.7 to 10.5 by axis. Of three sites it is on the one that is lowest at a charge of +1, by 1.07 and 1.62 eV in PBEsol. Its other charges were started only there, and on another site its levels may differ. Of the five sites that O has, only three were calculated.", "The study in r²SCAN has these doubts. At a charge of −3, but for the move of the conduction-band bottom to HSE06's, electrons are bound hardly more deeply than in the perfect crystal, if at all, and may lie on the host. So that charge isn't counted. Whether a charge more negative than −1 is stable isn't known, since that turns on an energy that this method can't give. The hybrid ran only on its structures, so a level beside a charge of −3 isn't settled here either.", "As the Fermi level rises through the gap, the defect's charge seems to go from +1 to −1, then −3. (+1/−1) lies 6.02 eV above the valence-band top and 3.59 eV below the conduction-band bottom. It takes more than one electron at once (negative U), and there the charge 0 lies 1.69 eV higher. (−1/−3) isn't settled, and came out 7.83 eV above the valence-band top and 1.78 eV below the conduction-band bottom. It takes more than one electron at once (negative U), and there the charge −2 lies 1.51 eV higher.", "Counting from the valence-band top, the study from r²SCAN's energies, in HSE06's gap of 7.4 eV, has (+1/−1) at 4.50 eV; (−1/−3) at 6.14 eV. That puts (+1/−1) 2.88 eV and (−1/−3) 1.24 eV below HSE06's conduction-band bottom. Not all of that study's levels are settled.", "At a charge of +1, it has 1 H at 1.91 Å and 1 Nd at 2.72 Å, where O had 1 H at 0.97 Å and 1 Nd at 2.44 Å, and lies 0.4 Å off the site, and one H atom has moved 1.3 Å away from the defect's site. At a charge of −1, it has 3 Nd at 2.67 to 2.89 Å and 10 O at 2.69 to 3.23 Å, where O had 1 H at 0.97 Å, 3 Nd at 2.44 to 2.52 Å and 9 O at 2.60 to 3.36 Å (of which 1 H is now 4.03 Å away), and lies 0.4 Å off the site, and one H atom has moved 3.8 Å away from the defect's site. At a charge of −3, it has 3 Nd at 2.80 to 2.88 Å, 9 O at 2.83 to 3.15 Å and 1 S at 3.39 Å, where O had 1 H at 0.97 Å, 3 Nd at 2.44 to 2.52 Å, 7 O at 2.60 to 3.31 Å and 1 S at 3.41 Å (of which 1 H is now 3.63 Å away), and lies 0.5 Å off the site, and one H atom has moved 3.0 Å away from the defect's site.", "At a charge of −3, DD-RSH-CAM leaves a force of 3.2 eV/Å, net of any in the perfect cell, on an atom, so that state might gain up to some tenths of an eV by relaxing.", "At a charge of −3 at least one starting structure didn't settle, or rearranged the whole cell, and is left out."]}, "run_times": {"this_property": ["Our DFT code, r²SCAN DFPT permittivity and Born charges with their ground state (32 atoms, 24 k-points): 2.2 min on 16 vCPUs (Intel Xeon).", "Our DFT code, RPA@r²SCAN dielectric matrix at one q-point with its ground state (32 atoms, 3 k-points, 1,535 empty bands, 150 eV screening cutoff): 63 s on 16 vCPUs (Intel Xeon).", "Our DFT code, DD-RSH-CAM single point (32 atoms, 12 k-points): 96 s on 16 vCPUs (Intel Xeon).", "Our DFT code, DD-RSH-CAM's screened stand-in single point with band energies (32 atoms, 12 k-points, bands at 4 k-points): 3.5 min on 16 vCPUs (Intel Xeon).", "Our DFT code, r²SCAN single point (32 atoms, 24 k-points): 28 s on 4 vCPUs (Intel Xeon).", "Our DFT code, HSE06 single point with band energies (32 atoms, 12 k-points, bands at 4 k-points): 2.2 min on 16 vCPUs (Intel Xeon).", "Our DFT code, r²SCAN single point with band energies (32 atoms, 56 k-points, bands at 4 k-points): 10 s on 16 vCPUs (Intel Xeon).", "Our DFT code, r²SCAN DFPT Γ-point phonons, permittivity and Born charges with their ground state (32 atoms, 24 k-points): 18 min on 16 vCPUs (Intel Xeon).", "pydefect, finite-size charge corrections, 31 runs: 2 to 4 s each on 4 vCPUs, summing to 83 s.", "Its runs, timed or not, include those on the perfect crystal, and the semilocal search for the defect's structures."]}}